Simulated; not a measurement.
{"formula": "RhSbSe", "space_group": "P2_13", "property": "second-order optical susceptibility", "method": {"name": "r²SCAN perturbation theory to third order, for the electrons at low frequency with the ions held", "program": "The DFT code, with our own scripts for the figures over directions", "known_error": "In our tests on CdTe, ZnGeP₂, GaAs and ZnO, whose gaps in r²SCAN are under 1.5 eV, the largest entries were 1.2, 1.2, 1.35 and 3.2 times those measured with infrared light (ZnO's by Zu et al., arXiv:2304.14532), and a smaller entry was far rougher."}, "notes": ["The response has local fields but no excitons, and keeps r²SCAN's own gap, which is about 1.1 eV on its k-mesh, though a mesh can miss the band edges.", "d is half of χ⁽²⁾, in Voigt's notation with x, y and z along a, b and c. Symmetry, and Kleinman's at low frequency, gives the entries that aren't listed, and all change sign in the inverted crystal.", "A powder's d is Kurtz and Perry's root mean square over orientations, which ignores phase matching. The largest d is a size, without its sign.", "A direction in square brackets is a lattice vector's.", "The values leave out spin–orbit coupling."], "caution": "The crystal's structure or ground state is in some doubt; see the notes after the results.", "values": {"powder_d_pm_per_V": 13.0, "largest_d_with_pump_and_harmonic_polarised_alike_pm_per_V": 17.8, "light_polarised_for_that_d": "along [111]", "d_pm_per_V": {"d14": -15.4}, "refractive_index": 4.435, "miller_ratio_pm_per_V": 0.002}, "structure": {"cell": {"a": 6.224}, "sites": [["Rh", "4a", 0.2539, 0.2539, 0.2539], ["Sb", "4a", 0.6271, 0.6271, 0.6271], ["Se", "4a", 0.8713, 0.8713, 0.8713]], "relaxed_in": "r²SCAN", "starting_structure": "a calculated one from the Materials Project"}, "ground_state": {"method": "r²SCAN", "program": "dft", "energy_above_hull_meV_per_atom": 0, "magnetic_order": "none"}, "notes_on_the_results": {"notes": ["Miller's ratio is the powder's d over the cube of the mean linear susceptibility. The run bounds its own numerical error at 0.18 pm/V in an entry of d.", "The remaining notes are on the crystal's structure and ground state.", "Without spin–orbit coupling, a narrow gap in r²SCAN of a compound of Sb, Te, Hg or Tl can be too wide as well as too narrow."]}, "run_times": {"this_property": ["r²SCAN DFPT Raman tensors and χ⁽²⁾ with their ground state (12 atoms, 4×4×4 k-mesh, 6×6×6 k-mesh for the density and further k-points of its own for the field's response): 2.7 min on 16 vCPUs (AMD EPYC)."]}}